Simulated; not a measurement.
{"formula": "Y4NiRh2", "space_group": "R-3m", "property": "relaxed structure and formation energy", "method": {"name": "r²SCAN", "program": "dft", "known_error": "On alloys and other crystals with few anions or none in our tests, it missed measured formation enthalpies by 0.05 eV per atom and volumes by 1.5% on average. Its competing phases and elements may have used any of our builds. Put on one zero, their energies agreed within 0.13 meV per atom in nine of ten, but about one magnetic run in fifty ended in another state."}, "notes": ["A learned potential took the relaxation's first steps, and DFT finished it. No distortion of lower symmetry was looked for, except any that an order of spins or orbitals brings, so the crystal may be unstable against one.", "The hull is built from a list of measured and predicted phases of these elements, in the same method. Most of those were relaxed by a learned potential and then loosely by DFT, which in a few left the potential's cell as it was.", "In our tests the cohesive energies of 22 transition metals missed by 0.4 eV per atom on average, and a compound carries its elements' errors in proportion.", "The states at the Fermi level are averaged over about 0.1 eV.", "A label such as Y1 counts that element's sites, in the structure's order.", "The formation energy is relative to hcp Y (ferromagnetic in r²SCAN, unlike the real metal; the moments lower that metal by about 40 meV per Y atom), ferromagnetic fcc Ni and fcc Rh.", "Our list of phases has no other structure of this formula, so none was compared."], "structure": {"cell": {"a": 4.781, "c": 23.667}, "sites": [["Y", "6c", 0, 0, 0.1247], ["Y", "6c", 0, 0, 0.3754], ["Ni", "3a", 0, 0, 0], ["Rh", "6c", 0, 0, 0.2516]], "relaxed_in": "r²SCAN", "before_relaxation": {"source": "a calculated one from the Alexandria database", "space_group": "R-3m", "cell": {"a": 4.814, "c": 23.813}, "sites": [["Y", "6c", 0, 0, 0.1247], ["Y", "6c", 0, 0, 0.3754], ["Ni", "3a", 0, 0, 0], ["Rh", "6c", 0, 0, 0.2513]]}}, "values": {"formation_energy_eV_per_atom": -0.614, "energy_above_hull_meV_per_atom": 39, "cohesive_energy_eV_per_atom": 5.19, "band_gap_eV": 0.0, "states_at_fermi_level_per_eV_per_atom": 0.47, "unenhanced_sommerfeld_coefficient_mJ_per_K2_per_mol_of_atoms": 1.11, "density_g_per_cm3": 6.59, "volume_Å3_per_atom": 22.31, "magnetic_order": "none", "dimensions_of_bonding": 3, "is_polar": false, "nearest_neighbours_Å": {"Y–Rh": 2.92, "Y–Ni": 2.93}, "neighbours": {"Y1": "4 Rh (3 at 2.94 and 1 at 3.00 Å), 1 Ni at 2.95 Å and 6 Y (3 at 3.38 and 3 at 3.40 Å)", "Y2": "4 Rh (3 at 2.92 and 1 at 2.93 Å), 3 Ni at 2.93 Å and 6 Y (3 at 3.38 and 3 at 3.40 Å)", "Ni": "8 Y (6 at 2.93 and 2 at 2.95 Å) and 6 Rh at 3.37 Å", "Rh": "8 Y at 2.92 to 3.00 Å and 3 Ni at 3.37 Å"}, "lowest_mixture_of_other_formulas": [{"formula": "Y5Rh3", "space_group": "P4/ncc", "share_of_atoms": 0.571, "formation_energy_eV_per_atom": -0.737, "structure_is_by_analogy": true}, {"formula": "YNi", "space_group": "Pnma", "share_of_atoms": 0.286, "formation_energy_eV_per_atom": -0.374, "structure_is_from": "the Materials Project"}, {"formula": "YRh", "space_group": "Pm-3m", "share_of_atoms": 0.143, "formation_energy_eV_per_atom": -0.874, "structure_is_from": "the Materials Project"}], "energy_above_that_mixture_meV_per_atom": 39}, "notes_on_the_results": {"notes": ["No lower state came from starting with parallel spins."]}, "run_times": {"relaxation_and_ground_state": ["The learned potential PET-OMat, first guess at the structure, which DFT may not use (7 atoms): 5 s on 4 vCPUs (AMD EPYC).", "r²SCAN single point, 5 runs (7 atoms): from 8 s (64 k-points, spin-polarised) to 14 s (784 k-points) on 4 vCPUs (AMD EPYC), summing to 54 s.", "r²SCAN relaxation (7 atoms, 256 k-points, 5 steps): 13 s on 4 vCPUs (AMD EPYC).", "r²SCAN single point with band energies (7 atoms, 256 k-points, bands at 154 k-points): 9 s on 4 vCPUs (AMD EPYC).", "Together these used 5.4 vCPU-minutes."]}}